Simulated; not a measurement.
{"material": "amorphous In₄₄Ga₃₀Zr₂₆ oxide", "family": "amorphous oxide semiconductors", "design": {"base": "In", "second": "Zr", "second_percent": 26, "third": "Ga", "third_percent": 30, "fourth": null, "fourth_percent": 0}, "nominal_atomic_percent": {"Ga": 11.41, "In": 16.73, "O": 61.98, "Zr": 9.89}, "method": "One cell of this glass, which learned potentials quenched from the melt and DFT then relaxed. One cell's values scatter about the glass's. Springs kept the hot anions from pairing. So fast a quench leaves more disorder than a real glass has, and the composition may really crystallise or unmix. VASP then calculated the cells in r²SCAN+rVV10 at one k-point, without spin. A cell counts as relaxed if no force is over 0.15 eV/Å. A learned potential proposes how the ions follow a strain or a field, and directions in which it slides are pinned. That can leave one cell's modulus a fifth too high. The moduli are Voigt's averages, an upper bound. Neighbours are counted within 1.32 times the cation's usual distance to its three nearest anions, and their means are over the cations. The mean bond length averages each kind of bond's median. The formation energy is from the elements' crystals and molecules, whose runs had their own cutoff and k-meshes, with no correction. The electrons' responses are plain r²SCAN's. The spectrum is of independent electrons on a finer mesh, with the empty bands raised by HSE06's shift. Tauc's line is fitted where α is 30,000 to 200,000 per cm, and no gap is given where it ends well below the cells' lowest transitions. The index is at 633 nm, from ε∞ in a finite field, with that spectrum's dispersion.", "check_against_measurements": {"summary": "Against measurements on dense films and bulk glasses of oxides and oxynitrides, this method's mean error, and its root-mean-square error in a change, were: density 1% low and 5% (45 cases); Young's modulus 18% low and 21% (29 cases); index 1% high and 3% (34 cases); dielectric constant κ 3% low and 37% (76 cases); Tauc gap 13% low and 23% (31 cases, and 1 with no value). Over amorphous materials of all sorts, they were 1% high and 2% for 50 bond lengths, and 1% high and 13% for 53 coordination numbers. No formation energy or thermal conductivity was compared.", "properties": {"density": {"bar": "met", "least_change_taken_as_resolved": "12%"}, "Young's modulus": {"bar": "missed, with an error in a change of 21% (23% among films), against a bar of 11% and 64% for predicting no change", "least_change_taken_as_resolved": "26%"}, "refractive index": {"bar": "missed, with an error in a change of 4.1% among films, against a bar of 3.5% and 19% for predicting no change", "least_change_taken_as_resolved": "7%"}, "dielectric constant κ": {"bar": "missed, with an error in a change of 37% (45% among films), against a bar of 15% and 90% for predicting no change", "least_change_taken_as_resolved": "57%"}, "mean bond length": {"bar": "missed, with an error in a change of 2.7% among films, against a bar of 2% and 22% for predicting no change", "least_change_taken_as_resolved": "4%"}, "mean coordination number": {"bar": "missed, with an error in a change of 13% (15% among films), against a bar of 10% and 69% for predicting no change", "least_change_taken_as_resolved": "17%"}}}, "atoms_in_the_cell": {"Ga": 11, "In": 17, "O": 62, "Zr": 10}, "density_g_per_cm3": 5.913, "youngs_modulus_gpa": 110.565, "mean_coordination": 5.421, "mean_bond_length_angstrom": 2.078, "formation_energy_ev_per_atom": -2.386, "static_dielectric_constant": 14.432, "refractive_index": 2.041, "bulk_modulus_gpa": 107.473, "shear_modulus_gpa": 41.612, "electronic_dielectric_constant": 4.013, "hse06_gap_between_levels_at_gamma_ev": 3.355, "failures": [], "structure_from_the_learned_potential": {"cubic_cell_side_angstrom": 10.923, "positions_angstrom": {"Ga": [[7.428, 5.801, 0.81], [2.091, 0.686, 6.634], [8.322, 8.663, 10.846], [3.361, 3.533, 7.875], [5.16, 6.994, 6.857], [5.532, 7.648, 9.693], [0.71, 1.88, 0.821], [4.016, 8.583, 1.135], [10.234, 10.213, 5.643], [9.091, 4.161, 5.206], [10.138, 8.134, 3.324]], "In": [[6.68, 8.76, 2.666], [0.845, 8.24, 0.734], [3.79, 1.974, 3.575], [10.89, 9.343, 8.717], [2.347, 6.458, 9.383], [8.511, 6.47, 7.775], [5.591, 4.199, 5.801], [7.33, 1.24, 5.076], [4.719, 5.292, 2.291], [9.264, 10.849, 2.345], [6.094, 0.535, 0.77], [6.417, 4.6, 9.198], [1.595, 10.512, 3.417], [8.079, 3.112, 2.117], [8.716, 1.488, 9.909], [0.387, 2.449, 4.132], [3.171, 10.519, 9.598]], "O": [[8.234, 5.565, 9.667], [4.713, 6.48, 5.133], [1.053, 5.008, 6.208], [0.609, 10.556, 6.939], [0.136, 6.819, 2.467], [4.291, 6.94, 8.503], [3.756, 4.883, 6.718], [4.777, 2.567, 6.929], [3.57, 10.874, 7.547], [10.204, 2.98, 9.331], [4.627, 3.463, 9.378], [7.401, 3.344, 5.335], [7.76, 1.222, 3.053], [6.36, 0.389, 6.874], [0.521, 3.727, 0.886], [2.929, 6.173, 3.103], [10.264, 2.912, 6.062], [4.593, 1.017, 10.134], [1.451, 9.689, 10.166], [9.311, 10.728, 8.818], [5.178, 9.994, 1.847], [2.769, 7.302, 0.387], [4.58, 2.037, 1.668], [10.421, 5.464, 8.254], [1.204, 7.652, 8.045], [7.839, 10.143, 0.912], [1.628, 1.479, 2.421], [2.05, 4.435, 8.929], [1.507, 4.137, 3.599], [2.054, 1.569, 10.527], [10.776, 8.518, 5.027], [7.271, 2.21, 0.368], [2.989, 9.773, 4.986], [6.885, 0.11, 9.328], [10.622, 0.389, 4.152], [5.247, 0.878, 4.594], [6.512, 5.671, 7.285], [9.362, 8.333, 7.411], [2.102, 7.142, 5.307], [1.939, 2.325, 7.506], [0.676, 6.097, 10.846], [9.937, 1.256, 0.825], [8.532, 10.683, 6.018], [3.233, 4.481, 1.059], [2.649, 8.992, 2.399], [4.598, 9.084, 10.344], [8.912, 4.682, 0.955], [7.792, 7.504, 1.276], [5.417, 8.946, 4.43], [4.34, 3.952, 4.075], [6.666, 4.757, 2.196], [9.579, 3.532, 3.539], [7.285, 2.797, 8.59], [10.039, 8.345, 10.426], [5.876, 8.732, 7.04], [0.025, 9.52, 2.223], [7.274, 8.239, 9.31], [2.204, 1.405, 4.907], [5.811, 6.027, 10.682], [5.008, 7.412, 2.288], [9.3, 5.885, 5.811], [8.559, 9.069, 3.481]], "Zr": [[7.668, 9.882, 7.825], [2.682, 5.203, 4.979], [3.617, 7.991, 4.019], [3.574, 2.742, 0.091], [5.718, 1.583, 8.453], [10.166, 4.798, 10.324], [4.839, 10.238, 5.841], [0.327, 6.933, 6.402], [0.339, 3.643, 7.666], [1.42, 5.311, 1.842]]}}, "structure_relaxed_by_dft": {"cubic_cell_side_angstrom": 10.909, "positions_angstrom": {"Ga": [[7.455, 5.795, 0.8], [2.092, 0.672, 6.617], [8.316, 8.665, 10.826], [3.35, 3.532, 7.866], [5.147, 6.988, 6.852], [5.518, 7.643, 9.692], [0.705, 1.845, 0.799], [4.015, 8.59, 1.137], [10.212, 10.18, 5.647], [9.082, 4.167, 5.191], [10.112, 8.108, 3.319]], "In": [[6.67, 8.754, 2.674], [0.85, 8.222, 0.737], [3.794, 1.982, 3.558], [10.879, 9.331, 8.714], [2.351, 6.445, 9.383], [8.503, 6.467, 7.781], [5.583, 4.207, 5.788], [7.321, 1.251, 5.078], [4.731, 5.295, 2.266], [9.243, 10.83, 2.353], [6.073, 0.538, 0.743], [6.407, 4.59, 9.198], [1.58, 10.483, 3.42], [8.074, 3.104, 2.109], [8.702, 1.493, 9.894], [0.386, 2.435, 4.118], [3.152, 10.524, 9.593]], "O": [[8.227, 5.55, 9.68], [4.721, 6.471, 5.12], [1.039, 4.994, 6.183], [0.6, 10.543, 6.945], [0.141, 6.789, 2.481], [4.275, 6.938, 8.499], [3.746, 4.896, 6.715], [4.764, 2.571, 6.906], [3.576, 10.869, 7.541], [10.193, 2.957, 9.308], [4.609, 3.472, 9.37], [7.391, 3.356, 5.319], [7.755, 1.226, 3.061], [6.351, 0.391, 6.861], [0.574, 3.697, 0.852], [2.929, 6.166, 3.098], [10.235, 2.894, 6.044], [4.575, 1.037, 10.114], [1.447, 9.667, 10.164], [9.282, 10.687, 8.849], [5.169, 9.998, 1.852], [2.784, 7.3, 0.387], [4.562, 2.049, 1.647], [10.397, 5.452, 8.248], [1.205, 7.637, 8.039], [7.822, 10.144, 0.912], [1.632, 1.448, 2.401], [2.023, 4.421, 8.93], [1.527, 4.104, 3.59], [2.039, 1.532, 10.472], [10.786, 8.503, 5.014], [7.251, 2.225, 0.356], [2.969, 9.756, 5.0], [6.855, 0.107, 9.319], [10.6, 0.383, 4.153], [5.237, 0.889, 4.588], [6.508, 5.668, 7.29], [9.354, 8.331, 7.389], [2.114, 7.131, 5.31], [1.932, 2.319, 7.486], [0.685, 6.086, 10.849], [9.898, 1.268, 0.841], [8.519, 10.675, 6.031], [3.239, 4.498, 1.038], [2.634, 8.98, 2.401], [4.603, 9.105, 10.326], [8.944, 4.669, 0.968], [7.792, 7.506, 1.286], [5.408, 8.941, 4.428], [4.338, 3.956, 4.064], [6.674, 4.746, 2.183], [9.583, 3.545, 3.518], [7.279, 2.795, 8.56], [10.03, 8.31, 10.406], [5.863, 8.73, 7.039], [0.006, 9.495, 2.214], [7.272, 8.215, 9.289], [2.206, 1.405, 4.892], [5.802, 6.022, 10.682], [5.004, 7.411, 2.296], [9.29, 5.896, 5.801], [8.538, 9.058, 3.51]], "Zr": [[7.646, 9.859, 7.811], [2.681, 5.191, 4.971], [3.609, 7.977, 4.018], [3.53, 2.749, 0.082], [5.706, 1.585, 8.434], [10.173, 4.776, 10.309], [4.828, 10.234, 5.834], [0.331, 6.925, 6.395], [0.332, 3.624, 7.642], [1.424, 5.29, 1.845]]}}, "run_times": ["melt and quench on the learned potential PET-MAD-S 1.6 (with VASP's single points, to correct its pressure), 6 runs (97 to 100 atoms): 2,510 to 8,035 s each on 16 vCPUs (AMD EPYC, Intel Xeon).", "r²SCAN+rVV10 relaxation in VASP, 6 runs (97 to 100 atoms): 818 to 6,525 s each on 16 vCPUs (AMD EPYC, Intel Xeon).", "r²SCAN response to a field in VASP, 4 runs (100 atoms): 1,293 to 2,682 s each on 16 vCPUs (AMD EPYC, Intel Xeon).", "r²SCAN+rVV10 force constants in VASP, 4 runs (100 atoms): 1,305 to 3,976 s each on 16 vCPUs (AMD EPYC, Intel Xeon).", "r²SCAN+rVV10 elastic constants in VASP, 6 runs (97 to 100 atoms): 2,246 to 4,847 s each on 16 vCPUs (AMD EPYC, Intel Xeon).", "HSE06 levels in VASP, 4 runs (100 atoms): 245 to 439 s each on 16 vCPUs (AMD EPYC, Intel Xeon).", "r²SCAN optical spectrum in VASP, 4 runs (100 atoms): 1,304 to 2,381 s each on 16 vCPUs (AMD EPYC, Intel Xeon)."]}